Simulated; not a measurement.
{"formula": "La2CrSi2", "space_group": "C2/m", "property": "relaxed structure and formation energy", "method": {"name": "r²SCAN", "program": "dft", "known_error": "On magnetic metals in our tests, it missed measured formation enthalpies by 0.08 eV per atom and volumes by 2% on average. Its competing phases and elements may have used any of our builds. Put on one zero, their energies agreed within 0.13 meV per atom in nine of ten, but about one magnetic run in fifty ended in another state."}, "notes": ["A learned potential took the relaxation's first steps, and DFT finished it. No distortion of lower symmetry was looked for, except any that an order of spins or orbitals brings, so the crystal may be unstable against one.", "The hull is built from a list of measured and predicted phases of these elements, in the same method. Most of those were relaxed by a learned potential and then loosely by DFT, which in a few left the potential's cell as it was.", "In our tests the cohesive energies of 22 transition metals missed by 0.4 eV per atom on average, and a compound carries its elements' errors in proportion.", "The states at the Fermi level are averaged over about 0.1 eV.", "A label such as La1 counts that element's sites, in the structure's order.", "Our list of phases has no other structure of this formula, so none was compared.", "r²SCAN puts the magnetic metals Cr, Fe and Co too low in energy beside many of their compounds, so one that has been made can seem unstable, most of all where that element is among its competing phases. In our tests, the formation energies of CoSb, Co₂P, Zr₂Co, HfCo₂, FeGe, FeSi and Cr₃Si lay about 0.1 to 0.2 eV per atom above measured ones, but those of Pt's alloys with Cr or Fe (CrPt₃, FePt, FePt₃ and Fe₃Pt) lay about as far below.", "r²SCAN can give a metal moments that are too large, or that the real one lacks, and can choose the wrong order."], "structure": {"cell": {"a": 11.358, "b": 4.452, "c": 10.744, "beta": 119.7}, "sites": [["La", "4i", 0.0037, 0, 0.1802], ["La", "4i", 0.1918, 0, 0.6045], ["Cr", "4i", 0.2722, 0, 0.1185], ["Si", "4i", 0.3697, 0, 0.9433], ["Si", "4i", 0.5, 0, 0.3855]], "relaxed_in": "r²SCAN", "before_relaxation": {"source": "a calculated one from the Alexandria database", "space_group": "C2/m", "cell": {"a": 11.37, "b": 4.365, "c": 10.659, "beta": 119.64}, "sites": [["La", "4i", 0.0017, 0, 0.1757], ["La", "4i", 0.1913, 0, 0.6051], ["Cr", "4i", 0.2747, 0, 0.119], ["Si", "4i", 0.3476, 0, 0.9341], ["Si", "4i", 0.4984, 0, 0.3806]]}}, "values": {"formation_energy_eV_per_atom": -0.62, "energy_above_hull_meV_per_atom": 27, "cohesive_energy_eV_per_atom": 4.76, "band_gap_eV": 0.0, "states_at_fermi_level_per_eV_per_atom": 0.12, "unenhanced_sommerfeld_coefficient_mJ_per_K2_per_mol_of_atoms": 0.28, "density_g_per_cm3": 5.43, "volume_Å3_per_atom": 23.6, "magnetic_order": "antiferromagnetic", "kind_of_order_is_decided_in_this_method": true, "net_moment_μB_per_formula_unit": 0.0, "dimensions_of_bonding": 3, "is_polar": false, "nearest_neighbours_Å": {"Si–Si": 2.46, "Cr–Si": 2.62, "La–Si": 3.15}, "neighbours": {"La1": "6 Si (4 at 3.15 and 2 at 3.27 Å), 4 Cr (1 at 3.19, 2 at 3.25 and 1 at 3.43 Å) and 5 La at 3.79 to 3.96 Å [1 more Si at 3.76 Å]", "La2": "6 Si at 3.15 to 3.45 Å, 2 Cr at 3.57 Å and 7 La at 3.79 to 3.96 Å", "Cr": "4 Si (1 at 2.62, 2 at 2.63 and 1 at 2.75 Å), 6 La at 3.19 to 3.57 Å and 2 Cr at 3.23 Å", "Si1": "1 Si at 2.58 Å, 3 Cr (1 at 2.62 and 2 at 2.63 Å) and 5 La (2 at 3.15, 1 at 3.17 and 2 at 3.27 Å) [1 more La at 3.76 Å]", "Si2": "1 Si at 2.46 Å, 1 Cr at 2.75 Å (Si–Si–Cr 125°) and 7 La (4 at 3.15, 2 at 3.19 and 1 at 3.45 Å)"}, "lowest_mixture_of_other_formulas": [{"formula": "LaSi", "space_group": "Cmcm", "share_of_atoms": 0.8, "formation_energy_eV_per_atom": -0.809, "structure_is_from": "the Materials Project"}, {"formula": "Cr", "share_of_atoms": 0.2}], "energy_above_that_mixture_meV_per_atom": 27}, "notes_on_the_results": {"notes": ["The formation energy is relative to double hcp La, antiferromagnetic bcc Cr and diamond Si.", "It has no gap, as the valence and conduction bands overlap, by at least 0.23 eV."]}, "run_times": {"relaxation_and_ground_state": ["The learned potential PET-OMat, first guess at the structure, which DFT may not use (10 atoms): 12 s on 4 vCPUs (AMD EPYC).", "r²SCAN single point (10 atoms, 48 k-points, spin-polarised): 30 s on 4 vCPUs (Intel Xeon).", "r²SCAN single point, 17 runs (spin-polarised): from 15 s to 65 s (both of those: 20 atoms, 120 k-points, light settings) on 16 vCPUs (Intel Xeon), summing to 9.3 min.", "r²SCAN relaxation, 2 runs (10 atoms, spin-polarised): 42 s (200 k-points, 8 steps) and 63 s (160 k-points, 6 steps) on 16 vCPUs (Intel Xeon).", "r²SCAN single point with band energies, 3 runs (10 atoms, 432 k-points, spin-polarised): from 69 s (bands at 42 k-points) to 76 s (bands at 276 k-points) on 16 vCPUs (Intel Xeon), summing to 3.6 min.", "Together these used 3.9 vCPU-hours."]}}